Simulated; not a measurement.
{"formula": "Pd3AuB", "space_group": "Pm-3m", "property": "optical response and colour of a metal", "method": {"name": "r²SCAN", "program": "dft", "known_error": "In our tests on 21 metals, its reflectance near 633 nm missed the measured one by 4 percentage points in the median, but by 19 to 28 in copper, TiN and AuAl₂, and in an earlier test by 38 in VN."}, "notes": ["The spectrum is that of independent particles, without local fields or spin–orbit coupling. The free electrons' damping isn't calculated, but taken as 0.1 eV. The transitions between bands are smeared by 0.1 eV, and their lifetimes, which would smooth peaks and dips, are left out.", "A reflectance is a flat surface's at normal incidence, and the colour is that of its mirror reflection in daylight. They and ε are means over polarisations. The film is free-standing and has that mean ε, and the sunlight is AM1.5G. The sphere is far smaller than the wavelength, and a value for a range is a mean over photon energy.", "r²SCAN puts the filled d bands of Au too high, so any transitions from them begin too low, in a true metal by some tenths of an eV.", "The lowest plasmon is taken as the first energy at which ε₁ rises through zero with an ε₂ under 2, or under 5 if that zero is sharp. The strongest peak of energy loss can lie far higher. Over 8 eV ε₁ often grazes zero, so the plasmon can be many eV wide, and another zero could have counted. Its energy hasn't been tested against measurement."], "values": {"unscreened_plasma_energy_of_free_electrons_eV": 2.77, "lowest_plasmon_eV": 22.97, "interband_onset_eV": null, "reflectance_percent": {"450 nm": 58, "550 nm": 65, "633 nm": 65, "650 nm": 64}, "permittivity_at_633_nm": {"ε1": -8.5, "ε2": 28}, "interband_ε2": {"0.5 eV": 57, "0.75 eV": 68, "1 eV": 49, "1.25 eV": 38, "1.5 eV": 32, "2 eV": 27, "3 eV": 7.1, "5 eV": 5.0}, "plasmonic_quality_−ε1/ε2_at_633_nm": 0.3, "colour_CIELAB": {"L*": 84, "a*": -1, "b*": 7, "C*": 7}, "sunlight_absorbed_by_an_opaque_piece_percent": 38, "daylight_through_a_10_nm_film_percent": 23, "absorption_of_a_small_sphere_in_water_um2_per_um3": {"400 to 700 nm": 21, "700 to 1350 nm": 3.9}, "mean_interband_ε2_from_800_to_2500_nm": 50}, "structure": {"cell": {"a": 4.162}, "sites": [["Pd", "3c", 0, 0.5, 0.5], ["Au", "1a", 0, 0, 0], ["B", "1b", 0.5, 0.5, 0.5]], "relaxed_in": "r²SCAN", "starting_structure": "a calculated one from the Alexandria database"}, "ground_state": {"method": "r²SCAN", "program": "dft", "energy_above_hull_meV_per_atom": 82, "magnetic_order": "none"}, "notes_on_the_results": {"notes": ["The mean ε₁ first rises through zero at 0.28 eV, but with an ε₂ of 43 that is too damped to count as a plasmon. The lowest zero that is sharp, or has little loss, is the plasmon at 22.97 eV.", "Up to 8 eV, the mean ε₂ of the transitions between bands has local peaks of 68 at 0.7 eV and 7.3 at 6.1 eV. It is already over 1 at 0.3 eV, the lowest energy that is looked at, so no onset is given. A clear window, in which it stays under 1 just above the plasmon, is looked for only where the plasmon lies under 5 eV.", "Between 0.5 and 5 eV, a small sphere of it in water absorbs with its most prominent peak at 4.99 eV, where its cross-section for each volume is 70 μm² per μm³ and ε is 0.07 + 5.1i. The sphere's plasmon needs ε₁ near −3.5 and a small ε₂.", "The remaining notes are on the crystal's structure and ground state.", "Spin–orbit coupling takes the ground state's density of states at the Fermi level from 0.09 to 0.11 per eV per atom."]}, "run_times": {"this_property": ["r²SCAN single point with independent-particle optics (5 atoms, 864 k-points, 78 bands, k·p interpolation between the k-points): 20 s on 4 vCPUs (Intel Xeon)."]}}